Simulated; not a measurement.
{"series": "Loss of X from In(SiH3)X2 as a radical, in the gas", "what_changes": "the ligand X", "about": "These values are gathered from the members' own records, and the series may have further members that aren't given here. A pair of members is compared in the methods that have both. The methods disagree on it if two put it in opposite orders, each by more than any stated margin, and it's otherwise too close to tell if one is within that margin. Signs are counted likewise. A percentage is null where the mean size is within the margin. Agreement between methods doesn't show that they're right.", "quantities": [{"quantity": "the reaction's enthalpy at 298 K, in kJ/mol", "methods_and_checks": ["Single points, in Gaussian bases, on PBE0-D3(BJ) structures, with shared vibrational and spin–orbit terms. CCSD(T) is in a triple-zeta basis, with MP2's correction to quadruple zeta. A member may never have been made. The check that follows covers only the members that are marked as within it. On 36 measured main-group bond enthalpies (nearly all to H, halogens or alkyls, and none of them to Ga or In), ωB97M-V is off by a mean of 10 kJ/mol (3.1%), and passes the marks that were set beforehand."], "members": [{"member": "InH2(SiH3) (X = H)", "ωB97M-V": 297.0, "PBE0-D3(BJ)": 280.9, "r²SCAN-D4": 282.6, "ωB97M(2)": 295.2, "CCSD(T)": 294.0}, {"member": "InMe2(SiH3) (X = Me)", "ωB97M-V": 265.5, "PBE0-D3(BJ)": 252.4, "r²SCAN-D4": 235.6, "ωB97M(2)": 266.6, "CCSD(T)": 260.7}, {"member": "In(SiH3)Cl2 (X = Cl)", "ωB97M-V": 386.5, "PBE0-D3(BJ)": 375.9, "r²SCAN-D4": 377.0, "ωB97M(2)": 384.5, "CCSD(T)": 375.6}], "agreement": {"margin": 4.0, "all methods": {"on_each_member's_sign": {"agree": 3, "disagree": 0}, "on_each_pair's_order": {"agree": 3, "disagree": 0}}, "PBE0-D3(BJ) against ωB97M-V": {"on_each_member's_sign": {"agree": 3, "disagree": 0}, "on_each_pair's_order": {"agree": 3, "disagree": 0}, "mean_difference": -13.3, "mean_absolute_difference_as_percent_of_the_mean_size": 4.2, "mean_absolute_difference_in_changes_between_members_as_percent_of_their_mean_size": 4.5}, "r²SCAN-D4 against ωB97M-V": {"on_each_member's_sign": {"agree": 3, "disagree": 0}, "on_each_pair's_order": {"agree": 3, "disagree": 0}, "mean_difference": -17.9, "mean_absolute_difference_as_percent_of_the_mean_size": 5.7, "mean_absolute_difference_in_changes_between_members_as_percent_of_their_mean_size": 16.9}, "ωB97M(2) against ωB97M-V": {"on_each_member's_sign": {"agree": 3, "disagree": 0}, "on_each_pair's_order": {"agree": 3, "disagree": 0}, "mean_difference": -0.9, "mean_absolute_difference_as_percent_of_the_mean_size": 0.5, "mean_absolute_difference_in_changes_between_members_as_percent_of_their_mean_size": 2.6}, "CCSD(T) against ωB97M-V": {"on_each_member's_sign": {"agree": 3, "disagree": 0}, "on_each_pair's_order": {"agree": 3, "disagree": 0}, "mean_difference": -6.23, "mean_absolute_difference_as_percent_of_the_mean_size": 2.0, "mean_absolute_difference_in_changes_between_members_as_percent_of_their_mean_size": 6.5}}}, {"quantity": "the length of the bond that breaks, in Å", "methods_and_checks": ["Relaxed in PBE0-D3(BJ), in the DFT code. On 33 measured gas-phase bond lengths, PBE0-D3(BJ) is off by a mean of 0.009 Å (0.5%), and passes the marks that were set beforehand."], "members": [{"member": "InH2(SiH3) (X = H)", "PBE0-D3(BJ)": 1.731}, {"member": "InMe2(SiH3) (X = Me)", "PBE0-D3(BJ)": 2.164}, {"member": "In(SiH3)Cl2 (X = Cl)", "PBE0-D3(BJ)": 2.328}]}]}